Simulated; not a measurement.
{"formula": "Ca3CoN3", "space_group": "Cmcm", "property": "magnetocrystalline anisotropy and orbital moments", "method": {"name": "r²SCAN with spin–orbit coupling, in the projected form, by second variation", "program": "dft", "known_error": "Our tests hardly cover such a crystal, and so don't give its error. r²SCAN has no unique form for spins that can tilt. On 60 random magnets with small cells, in the DFT code but with older PAW data and coarser k-meshes, the spin–orbit part in its multicollinear form, which we trust less, differed from the projected form's by a median of 21%, and had the other sign for 6. In the projected form, second variation came within 10% of self-consistent runs for 56 of the 58 of those that had both."}, "notes": ["These values belong to the calculated collinear order, which may well not be the real one, and another order would have others.", "In the calculated order, spins are opposed in half of the Co–Co pairs at 4.51 Å and in all at 4.97 Å. The real crystal's pattern can be another.", "The anisotropy is for 0 K, and includes the dipolar energy. We haven't tested the orbital moments against measurements.", "An element's sites are numbered as they come in the structure.", "The remaining notes are on the crystal's structure and ground state.", "A non-collinear magnetic order, of which none was calculated, may be lower.", "r²SCAN can choose the wrong magnetic order, or give one to a crystal that really has none."], "caution": "Some of these results are doubtful; see the notes after them.", "values": {"anisotropy_constant_MJ_per_m3": 0.3, "anisotropy_energy_meV_per_magnetic_atom": 0.2, "easy_axis": "b", "hard_axis": "a", "direction_is_clear_of_the_known_error": null, "orbital_moments_μB": {"spins along b": {"Co": 0.055, "N1": -0.002, "N2": 0.001}, "spins along c": {"Co": 0.012, "N1": -0.009, "N2": 0.009}}}, "structure": {"cell": {"a": 8.505, "b": 9.931, "c": 4.972}, "sites": [["Ca", "4c", 0, 0.1074, 0.25], ["Ca", "8g", 0.2218, 0.3787, 0.25], ["Co", "4c", 0, 0.6896, 0.25], ["N", "4c", 0, 0.876, 0.25], ["N", "8g", 0.1982, 0.634, 0.25]], "relaxed_in": "r²SCAN", "starting_structure": "a calculated one from the Open Quantum Materials Database"}, "ground_state": {"method": "r²SCAN", "program": "dft", "energy_above_hull_meV_per_atom": 23, "magnetic_order": "antiferromagnetic"}, "notes_on_the_results": {"notes": ["These values may be far off, even in sign, since it is an insulator whose Co has 4 of one spin's d orbitals, and 2 of the other's, over 80% full.", "Spin–orbit coupling is added to the collinear state by second variation. In r²SCAN the spin moments within atomic spheres are Co ±1.38, N2 ±0.18 μB. Without spin–orbit coupling, and on a rough k-mesh, the gap is about 0.3 eV.", "The easiest direction comes out as b. Spins along c cost 0.195 meV per magnetic atom more, and along a, the hardest, 0.791. The barrier between the first two is K = 0.298 MJ/m³. In our tests on insulators semilocal functionals have missed by as much as this K, so which direction is easiest is in some doubt. The order has less symmetry than the crystal, and these directions are for one of its domains.", "In meV per magnetic atom, the energy along c less that along b is made of +0.186 from spin–orbit coupling in second variation and +0.009 from the dipolar fields between the atoms (without a sample's shape). Half the change in each element's spin–orbit energy is Ca +0.009, Co +0.180, N +0.015. That splits what two elements cause together equally between them, and would add up to the first part if second order were exact.", "Orbital moments are means over a site's atoms, projected on orthogonalised (Löwdin) atomic orbitals, in second variation, and positive where parallel to the atom's spin.", "The dipolar part is summed over the spin density of the run without spin–orbit coupling. It leaves out each atom's field on itself, taking an atom to be all the points that lie nearest to it. With touching spheres as the atoms, it would be +0.008 meV per magnetic atom, in place of +0.009.", "In its projected form, r²SCAN sees the spin density only along the direction that is being tested, so a tilt of the spins away from that direction has no exchange field.", "The finest k-mesh has 256 points, with a smearing of 0.05 eV. The directions are compared by their free energies at that smearing. The PAW data and the cutoff, of 561 eV, are the defaults of the DFT code.", "The remaining notes are on the crystal's structure and ground state.", "The crystal lies 23 meV per atom above another structure of this formula, one from the Materials Project in space group P6_3/m.", "Calculated moments can open a gap as narrow as this crystal's in one that is really a metal, as r²SCAN's do in TaSe₂, though a real gap may also be wider."]}, "run_times": {"this_property": ["r²SCAN single point (28 atoms, 32 k-points, spin-polarised): 11 s on 8 vCPUs (Intel Xeon).", "NumPy and SciPy, dipolar sum over the spin density: 7 s on 8 vCPUs (Intel Xeon).", "r²SCAN single point with force-theorem magnetic anisotropy, continued from the converged state, 2 runs (28 atoms, 32 k-points, spin-polarised): 59 s and 3.0 min (256-point k-mesh for the non-self-consistent bands) on 8 vCPUs (Intel Xeon).", "Together these used 34 vCPU-minutes."]}}